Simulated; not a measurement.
{"material": "amorphous Si₆₉Ge₃₁ oxide", "family": "silicate glasses and oxynitrides", "design": {"base": "Si", "second": "Ge", "second_percent": 31, "third": null, "third_percent": 0, "fourth": null, "fourth_percent": 0, "nitrogen": 0}, "nominal_atomic_percent": {"Ge": 10.33, "O": 66.67, "Si": 23.0}, "method": "One cell of this glass, which learned potentials quenched from the melt and DFT then relaxed. One cell's values scatter about the glass's. Springs kept the hot anions from pairing. So fast a quench leaves more disorder than a real glass has, and the composition may really crystallise or unmix. VASP then calculated the cells in r²SCAN+rVV10 at one k-point, without spin. A cell counts as relaxed if no force is over 0.15 eV/Å. A learned potential proposes how the ions follow a strain or a field, and directions in which it slides are pinned. That can leave one cell's modulus a fifth too high. The moduli are Voigt's averages, an upper bound. Neighbours are counted within 1.32 times the cation's usual distance to its three nearest anions, and their means are over the cations. The mean bond length averages each kind of bond's median. The formation energy is from the elements' crystals and molecules, whose runs had their own cutoff and k-meshes, with no correction. The electrons' responses are plain r²SCAN's. The spectrum is of independent electrons on a finer mesh, with the empty bands raised by HSE06's shift. Tauc's line is fitted where α is 30,000 to 100,000 per cm, and no gap is given where it ends well below the cells' lowest transitions. The index is at 633 nm, from ε∞ in a finite field, with that spectrum's dispersion.", "check_against_measurements": {"summary": "Against measurements on dense films and bulk glasses of oxides and oxynitrides, this method's mean error, and its root-mean-square error in a change, were: density 1% low and 5% (45 cases); Young's modulus 18% low and 21% (29 cases); index 1% high and 3% (34 cases); dielectric constant κ 3% low and 37% (76 cases); Tauc gap 13% low and 23% (31 cases, and 1 with no value). Over amorphous materials of all sorts, they were 1% high and 2% for 50 bond lengths, and 1% high and 13% for 53 coordination numbers. No formation energy or thermal conductivity was compared.", "properties": {"density": {"bar": "met", "least_change_taken_as_resolved": "12%"}, "Young's modulus": {"bar": "missed, with an error in a change of 21% (23% among films), against a bar of 11% and 64% for predicting no change", "least_change_taken_as_resolved": "26%"}, "refractive index": {"bar": "missed, with an error in a change of 4.1% among films, against a bar of 3.5% and 19% for predicting no change", "least_change_taken_as_resolved": "7%"}, "dielectric constant κ": {"bar": "missed, with an error in a change of 37% (45% among films), against a bar of 15% and 90% for predicting no change", "least_change_taken_as_resolved": "57%"}, "Tauc gap": {"bar": "missed, with an error in a change of 23%, against a bar of 9% and 39% for predicting no change", "least_change_taken_as_resolved": "26%"}, "mean bond length": {"bar": "missed, with an error in a change of 2.7% among films, against a bar of 2% and 22% for predicting no change", "least_change_taken_as_resolved": "4%"}, "mean coordination number": {"bar": "missed, with an error in a change of 13% (15% among films), against a bar of 10% and 69% for predicting no change", "least_change_taken_as_resolved": "17%"}}}, "atoms_in_the_cell": {"Ge": 10, "O": 66, "Si": 23}, "density_g_per_cm3": 2.811, "mean_coordination": 4.0, "mean_bond_length_angstrom": 1.662, "formation_energy_ev_per_atom": -2.578, "failures": ["It gave no elastic constants. They came out unstable, which this method's noise can cause."], "structure_from_the_learned_potential": {"cubic_cell_side_angstrom": 11.325, "positions_angstrom": {"Ge": [[4.274, 3.107, 4.357], [6.979, 10.879, 2.392], [8.424, 4.32, 3.412], [8.291, 0.673, 11.193], [6.609, 4.508, 5.78], [10.805, 4.084, 2.445], [10.162, 8.629, 10.411], [6.313, 4.816, 1.174], [8.708, 6.031, 10.943], [11.134, 0.391, 6.17]], "O": [[6.05, 7.104, 8.051], [9.556, 2.963, 3.068], [3.893, 11.154, 1.479], [1.567, 6.993, 3.57], [1.104, 4.471, 3.017], [2.487, 5.685, 7.939], [0.734, 0.973, 0.352], [4.622, 9.289, 8.061], [3.383, 2.03, 10.676], [4.658, 7.242, 3.191], [8.335, 10.516, 3.414], [1.513, 1.256, 8.963], [8.029, 4.951, 0.797], [1.747, 5.59, 10.391], [3.885, 4.778, 4.007], [1.497, 9.92, 1.334], [0.873, 3.654, 7.689], [11.169, 6.128, 7.984], [5.412, 3.531, 0.422], [7.854, 1.35, 9.65], [3.179, 2.247, 5.421], [3.73, 8.536, 0.953], [7.292, 0.896, 1.305], [10.935, 2.676, 9.786], [9.695, 5.443, 2.847], [5.48, 6.35, 0.902], [5.653, 11.272, 3.428], [8.934, 7.733, 0.028], [9.726, 8.306, 8.743], [4.139, 11.091, 6.139], [10.713, 10.201, 10.936], [5.892, 6.015, 5.225], [10.577, 9.334, 4.181], [3.885, 7.147, 9.575], [6.424, 9.604, 1.292], [2.988, 6.039, 1.594], [4.323, 2.156, 2.879], [0.439, 6.222, 1.275], [10.763, 10.107, 6.707], [4.017, 4.491, 9.75], [1.128, 5.619, 5.788], [9.613, 1.571, 0.425], [3.411, 6.943, 5.449], [6.607, 4.582, 7.517], [10.715, 1.551, 7.377], [8.558, 6.241, 7.58], [5.75, 3.078, 5.292], [10.582, 10.967, 2.138], [10.326, 5.519, 10.521], [5.554, 2.381, 9.358], [0.378, 7.795, 10.54], [1.537, 0.35, 6.062], [3.808, 0.456, 8.569], [6.721, 4.369, 2.852], [6.026, 8.581, 10.202], [10.317, 0.585, 4.632], [8.226, 4.418, 5.145], [5.831, 11.202, 10.432], [11.296, 3.499, 0.874], [6.188, 0.173, 7.85], [3.019, 0.103, 3.883], [7.405, 5.719, 9.817], [8.168, 10.245, 10.807], [2.787, 10.648, 10.582], [1.186, 8.326, 5.752], [10.03, 7.687, 6.168]], "Si": [[0.232, 10.819, 0.867], [6.32, 0.966, 9.267], [2.822, 0.763, 9.79], [1.819, 6.961, 5.166], [3.01, 10.008, 0.75], [6.575, 9.846, 11.011], [4.696, 10.846, 7.623], [1.048, 5.228, 7.358], [11.017, 2.194, 11.318], [4.224, 0.519, 2.888], [5.109, 8.038, 8.967], [9.939, 10.703, 3.586], [4.494, 6.245, 4.47], [4.572, 3.125, 10.405], [3.058, 5.75, 9.442], [9.905, 7.098, 7.658], [2.963, 0.625, 5.417], [7.137, 5.928, 8.244], [0.389, 2.292, 8.43], [4.218, 7.109, 1.63], [1.577, 5.91, 2.384], [10.985, 8.874, 5.675], [0.401, 6.245, 10.981]]}}, "structure_relaxed_by_dft": {"cubic_cell_side_angstrom": 11.278, "positions_angstrom": {"Ge": [[4.24, 3.111, 4.33], [6.924, 10.818, 2.375], [8.4, 4.275, 3.424], [8.279, 0.669, 11.139], [6.587, 4.445, 5.791], [10.792, 4.084, 2.472], [10.088, 8.615, 10.387], [6.294, 4.762, 1.191], [8.668, 5.997, 10.939], [11.021, 0.401, 6.156]], "O": [[6.015, 7.037, 7.998], [9.557, 2.934, 3.082], [3.881, 11.128, 1.431], [1.606, 7.007, 3.55], [1.143, 4.466, 3.047], [2.496, 5.634, 7.893], [0.745, 0.989, 0.365], [4.617, 9.25, 7.979], [3.355, 2.02, 10.6], [4.685, 7.229, 3.187], [8.276, 10.42, 3.387], [1.478, 1.225, 8.898], [8.017, 4.88, 0.826], [1.744, 5.574, 10.349], [3.873, 4.79, 4.0], [1.498, 9.88, 1.332], [0.867, 3.625, 7.613], [11.139, 6.103, 7.959], [5.392, 3.48, 0.432], [7.854, 1.322, 9.577], [3.114, 2.263, 5.377], [3.738, 8.502, 0.939], [7.265, 0.885, 1.294], [10.922, 2.713, 9.758], [9.659, 5.43, 2.877], [5.496, 6.314, 0.898], [5.6, 11.236, 3.409], [8.886, 7.702, 0.08], [9.645, 8.256, 8.725], [4.079, 11.054, 6.069], [10.674, 10.191, 10.881], [5.907, 5.974, 5.228], [10.539, 9.303, 4.175], [3.852, 7.142, 9.522], [6.38, 9.543, 1.269], [3.015, 6.008, 1.59], [4.29, 2.177, 2.84], [0.454, 6.204, 1.29], [10.687, 10.066, 6.71], [4.029, 4.489, 9.719], [1.135, 5.617, 5.743], [9.569, 1.616, 0.423], [3.431, 6.952, 5.449], [6.572, 4.505, 7.531], [10.605, 1.559, 7.367], [8.522, 6.17, 7.566], [5.702, 3.033, 5.29], [10.527, 10.936, 2.133], [10.281, 5.489, 10.493], [5.546, 2.369, 9.306], [0.36, 7.78, 10.506], [1.471, 0.367, 6.014], [3.792, 0.455, 8.502], [6.686, 4.312, 2.874], [6.013, 8.533, 10.126], [10.194, 0.589, 4.626], [8.209, 4.337, 5.164], [5.824, 11.145, 10.352], [0.014, 3.512, 0.898], [6.164, 0.186, 7.759], [2.955, 0.133, 3.822], [7.354, 5.697, 9.817], [8.159, 10.18, 10.753], [2.767, 10.585, 10.505], [1.187, 8.316, 5.756], [9.974, 7.646, 6.15]], "Si": [[0.237, 10.788, 0.872], [6.315, 0.958, 9.189], [2.797, 0.749, 9.719], [1.838, 6.966, 5.15], [3.004, 9.962, 0.726], [6.558, 9.79, 10.944], [4.672, 10.808, 7.539], [1.05, 5.202, 7.307], [10.989, 2.219, 0.009], [4.181, 0.541, 2.846], [5.087, 8.001, 8.895], [9.871, 10.654, 3.572], [4.513, 6.242, 4.473], [4.561, 3.103, 10.355], [3.052, 5.729, 9.4], [9.855, 7.05, 7.64], [2.895, 0.641, 5.363], [7.102, 5.865, 8.236], [0.368, 2.29, 8.386], [4.241, 7.086, 1.625], [1.607, 5.895, 2.386], [10.929, 8.84, 5.673], [0.4, 6.229, 10.945]]}}, "run_times": ["melt and quench on the learned potential PET-MAD-S 1.6, 2 runs (99 atoms): 3,506 to 3,688 s each on 4 vCPUs (Intel Xeon).", "r²SCAN+rVV10 relaxation in VASP, 6 runs (99 to 102 atoms): 552 to 1,271 s each on 16 vCPUs (AMD EPYC, Intel Xeon).", "r²SCAN response to a field in VASP, 4 runs (99 to 102 atoms): 1,110 to 2,840 s each on 16 vCPUs (AMD EPYC, Intel Xeon).", "r²SCAN response to a field in VASP (again, by damped steps, as the Born charges had missed their sum rule), 3 runs (99 atoms): 1,234 to 3,696 s each on 16 vCPUs (AMD EPYC).", "r²SCAN+rVV10 force constants in VASP, 4 runs (99 to 102 atoms): 1,093 to 1,314 s each on 16 vCPUs (AMD EPYC, Intel Xeon).", "r²SCAN+rVV10 elastic constants in VASP, 5 runs (99 to 102 atoms): 1,538 to 2,593 s each on 16 vCPUs (AMD EPYC, Intel Xeon).", "HSE06 levels in VASP, 4 runs (99 to 102 atoms): 191 to 420 s each on 16 vCPUs (AMD EPYC, Intel Xeon).", "r²SCAN optical spectrum in VASP, 4 runs (99 to 102 atoms): 524 to 1,480 s each on 16 vCPUs (AMD EPYC, Intel Xeon).", "melt and quench on the learned potential PET-MAD-S 1.6 (with VASP's single points, to correct its pressure), 4 runs (99 to 102 atoms): 5,595 to 6,265 s each on 4 vCPUs (AMD EPYC).", "r²SCAN+rVV10 elastic constants in VASP, with no result: 1,798 s on 16 vCPUs (AMD EPYC)."]}